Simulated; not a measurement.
{"formula": "Rb3CrH6", "space_group": "Fm-3m", "property": "Bader charges", "method": {"name": "r²SCAN, with Bader's analysis of the density", "program": "our DFT code", "known_error": "In our tests on over 100 crystals, our DFT code's and VASP's mean charges of an element differed by 0.01 e in the median, and by about 0.3 e at most, in perchlorates, where our DFT code's match a calculation with all the electrons."}, "notes": ["A Bader charge is not an oxidation state: in a salt it's usually smaller, and in an alloy it also counts how the atoms share the space.", "Our own script averages the atoms' charges, and gives any maximum of the density on a bond between two like atoms of a non-metal or metalloid to those atoms.", "The remaining notes are on the crystal's structure and ground state.", "r²SCAN can choose the wrong magnetic order, or give one to a crystal that really has none."], "caution": "The crystal's structure or ground state is in some doubt; see the notes after the results.", "structure": {"cell": {"a": 8.828}, "sites": [["Rb", "4a", 0, 0, 0], ["Rb", "8c", 0.25, 0.25, 0.25], ["Cr", "4b", 0.5, 0.5, 0.5], ["H", "24e", 0.3026, 0, 0]], "relaxed_in": "r²SCAN", "starting_structure": "a calculated one from the Alexandria database"}, "values": {"mean_charges_e": {"Rb": 0.8, "Cr": 1.26, "H": -0.61}, "mean_basin_volumes_Å3": {"Rb": 28.0, "Cr": 11.5, "H": 12.7}}, "ground_state": {"method": "r²SCAN", "program": "our DFT code", "energy_above_hull_meV_per_atom": 0, "magnetic_order": "antiferromagnetic"}, "notes_on_the_results": {"notes": ["The remaining notes are on the crystal's structure and ground state.", "Without a U, the gap in r²SCAN of a compound with moments on an open d shell can be several times too narrow."]}, "run_times": {"this_property": ["Our DFT code, r²SCAN single point with Bader charges (20 atoms, 108 k-points, spin-polarised): 10 s on 16 vCPUs (Intel Xeon)."]}}